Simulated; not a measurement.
{"formula": "MnScPaO6", "space_group": "P312", "property": "effective masses", "method": {"name": "r²SCAN+U without spin–orbit coupling or phonons, as the bare bands' conductivity masses, averaged over each edge's carriers at 300 K", "program": "The DFT code and BoltzTraP2 26.3.1", "known_error": "We have no test on magnets or on bands as narrow as its electrons', whose masses depend strongly on the functional and the U, and whose real carriers often hop as small polarons."}, "notes": ["A carrier's mass is the harmonic mean over directions.", "The distance to the next band is the least at one k-point, among the states within 0.1 eV of the edge.", "The moments are held in their order, which a real crystal may have lost at 300 K. Another order, even of nearly the same energy, can halve or double a heavy mass.", "Values are capped at 50 mₑ. A heavier mass is only rough, and the interpolation's noise can make it far too light.", "These masses can depend strongly on the U, and with the same U two codes differed by a quarter in one of our tests. Real carriers in such a crystal may hop as small polarons, which are left out.", "In reality an actinide's 5f bands are much changed by spin–orbit coupling and by correlation, which are left out, so the figures for any edge that is made of them are only a rough guide.", "The remaining notes are on the crystal's structure and ground state.", "Few compounds of Pa have been made, so a missing competing phase is likelier than usual.", "In our tests on oxides, the gap in r²SCAN with a U missed measured ones by 0.5 eV on average, and was about as often too wide as too narrow.", "r²SCAN+U can choose the wrong magnetic order, or give one to a crystal that really has none."], "structure": {"cell": {"a": 5.114, "c": 4.757}, "sites": [["Mn", "1a", 0, 0, 0], ["Sc", "1c", "1/3", "2/3", 0], ["Pa", "1f", "2/3", "1/3", 0.5], ["O", "6l", 0.3078, 0.0002, 0.7719]], "relaxed_in": "r²SCAN+U (U = 1.7 eV on Mn)", "starting_structure": "a calculated one from the Alexandria database"}, "values": {"electron_mass_mₑ": 15, "electron_masses_by_direction_mₑ": {"in the ab plane": 11, "along c": "over 50"}, "electron_density_of_states_mass_mₑ": 13, "effective_density_of_conduction_states_at_300_K_per_cm3": 1.1e+21, "distance_to_the_next_conduction_band_of_its_spin_eV": 0.03, "hole_mass_mₑ": 2.3, "hole_masses_by_direction_mₑ": {"in the ab plane": 4.3, "along c": 1.2}, "hole_density_of_states_mass_mₑ": 2.3, "effective_density_of_valence_states_at_300_K_per_cm3": 8.8e+19, "distance_to_the_next_valence_band_of_its_spin_eV": 0.32}, "ground_state": {"method": "r²SCAN+U", "program": "dft", "energy_above_hull_meV_per_atom": 54, "magnetic_order": "antiferromagnetic"}, "notes_on_the_results": {"notes": ["Electrons: 10.6 mₑ in the ab plane and 61 along c, with a harmonic mean of 14.7. Their density-of-states mass, with all bands and valleys, is 12.6 mₑ. At the edge's own wavevector, the next band of its spin lies 0.16 eV higher. Among the states within 0.1 eV of the edge, that vertical distance falls to about 0.03 eV.", "The magnetic cell is twice as large as the crystal's primitive cell. That folds the bands, so the next band can be the same one, brought from another wavevector."]}, "run_times": {"this_property": ["r²SCAN+U single point with band energies, 6 runs (18 atoms, 256 k-points, spin-polarised): from 30 s (bands at 15 k-points) to 2.1 min (bands at 320 k-points) on 16 vCPUs (Intel Xeon), summing to 6.2 min.", "BoltzTraP2, band interpolation and Boltzmann transport (18 atoms, 12 bands, 148 irreducible k-points): 11 s on 4 vCPUs (AMD EPYC).", "Together these used 1.7 vCPU-hours."]}}